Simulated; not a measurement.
{"molecule": "ZrMeF", "what": "How fluoro(methyl)zirconium ionises, takes up an electron and breaks into ions, in the gas", "formula": "CH3FZr", "ligands": {"Me": "methyl"}, "about": "Each species is calculated as one molecule in vacuum, in its lowest form found. Molecules are chosen to fill series, and some have never been made.", "series": ["The ions of MMeF, in the gas", "The ions of ZrFX, in the gas", "The ions of ZrMeX, in the gas", "The ions of ZrMe₂₋ₙFₙ, in the gas", "The ions of ZrMeFₙ, in the gas", "Ions by the loss of Me from MMeF, in the gas", "Ions by the loss of X from ZrFX, in the gas", "Ions by the loss of Me from ZrMeX, in the gas", "Ions by the loss of Me from ZrMeFₙ, in the gas", "Ions by the loss of F from MMeF, in the gas", "Ions by the loss of F from ZrFX, in the gas", "Ions by the loss of X from ZrMeX, in the gas", "Ions by the loss of F from ZrMeFₙ, in the gas"], "method": {"program": "PySCF 2.15.1, with density fitting. Our own code converges most of its orbitals, by direct minimisation, moves the atoms, and does some of its sums in a faster order.", "structures": "Relaxed in ωB97X-D3(BJ) and def2-TZVP (def2-SVP on C and H past 12 atoms), with core potentials beyond Kr, and with diffuse s and p functions for an anion. Differences of its forces gave the harmonic vibrations. Hirshfeld's charges and spins rest on spherical, spin-restricted Hartree–Fock atoms in their ground configurations, with fractional fillings.", "search": "A neutral's shapes, conformers and spins were searched with the learned potential OrbMol-v2, and then with DFT. Each ion was relaxed in its likely spins, first in def2-SVP, from the neutral's structure, from forms that the potential proposed and, with up to 8 atoms, from stretched and bent ones. It's the lowest form that any start reached, even if its bonds changed. Other isomers weren't searched for, and may lie lower.", "energies": "Differences of single points on those structures, with all electrons and scalar relativity (X2C), in x2c-TZVPPall with diffuse s, p and d functions (on H, x2c-TZVPall with a diffuse s). Each electronic state is the lowest found in ωB97X-D3(BJ), and the other methods start from it. Open shells are unrestricted, and so is a singlet where that was found to lower it. The main method is ωB97M-V, whose VV10 term is added after convergence, and B2GP-PLYP is a double hybrid. Each species has the spin that is lowest in ωB97M-V, unless all three other functionals put another lower. PBE0, and r²SCAN more so, tend to spread a hole or an extra electron too widely, which makes such ions too stable. An anion counts only if it holds its electron, in ωB97M-V and at its own structure, since the energy of one that doesn't depends on the basis.", "CCSD(T)": "On BHandHLYP's determinant of the same state, in x2c-QZVPPall with diffuse s to f functions (on H, x2c-TZVPPall with diffuse s and p). The empty orbitals are cut to the natural ones with fillings over about 10⁻⁴, and MP2 adds the rest. The valence is correlated, with the outer core of groups 1 to 12 and the filled d shell of groups 13 and 14. It isn't extrapolated to a complete basis.", "shared_terms": "Every method's value includes the same spin–orbit shift, from two-component X2C with Boettger's screening, in a split-valence basis, with 30% exact and 70% non-collinear Slater exchange, whose spin part is scaled where a transition metal's spin would otherwise change. In tests that scaling itself lowered a state by up to 0.14 eV (2% of an ionisation energy), and which states had it isn't recorded. The shift can also miss much of a degenerate level's lowering, which matters most in small radicals of heavy metals. Adiabatic values and thresholds are for 0 K, with the same unscaled zero-point energies. Vertical ones have none. An affinity is positive where the anion lies below the neutral.", "neutrals_whose_search_was_refined_in_PBE0-D3(BJ)_in_dft": ["ZrF", "CH3", "ZrMe"]}, "checks_against_measurements": ["On 24 measured vertical ionisation energies of transition metals' compounds (d⁰ and d¹⁰ halides and oxides, metallocenes and two carbonyls), ωB97M-V is off by a mean of 0.22 eV (2.3%), which passes the limit of 5% that was set beforehand, as do its trends. It had no case like this one, so this counts as unchecked.", "On 23 measured adiabatic ionisation energies of transition metals' compounds (small oxides, carbonyls, Cp compounds and three monofluorides), ωB97M-V is off by a mean of 0.22 eV (2.9%), which passes the limit of 5% that was set beforehand, as do its trends. It had no case like this one, so this counts as unchecked.", "On 36 measured adiabatic electron affinities of transition metals' compounds (mostly oxides and carbonyls, with only two halides), ωB97M-V is off by a mean of 0.20 eV (9.8%), which passes the limit of 12% that was set beforehand, as do its trends. It had no case like this one, so this counts as unchecked.", "On 14 measured vertical detachment energies (two thirds of them of metal halides' closed-shell anions), ωB97M-V is off by a mean of 0.13 eV (2.7%), but that is too few to judge. It gave no value for 1 more. Its mean signed error is -2.0%, and its largest is 0.22 eV. Its differences between related molecules are 17% off, and 5 of the 5 that are clearly not zero have the right sign. The other methods' mean errors are PBE0-D3(BJ) 11.1% on 14, r²SCAN-D4 15.0% on 14, B2GP-PLYP-D3(BJ) 5.4% on 14, CCSD(T) 1.2% on 14.", "On 16 measured thresholds of dissociative ionisation (of halomethanes, three hydrides and three carbonyls), ωB97M-V is off by a mean of 0.25 eV (2.1%), which passes the limit of 3% that was set beforehand, as do its trends. It had no case like this one, so this counts as unchecked.", "Vertical affinities and the other thresholds have no check of their own."], "check_of_the_search": "120 of these molecules, of up to 25 atoms, were drawn at random and calculated again from other starts, with twice the search. Of 63 main-group ones, 59 kept their ionisation energies and adiabatic affinity within 0.05 eV (about 0.5% of an ionisation energy), and in 1 a value changed by over 0.2 eV or only one search found the ion. Of 57 with a transition metal, 54 kept their ionisation energies and adiabatic affinity within 0.05 eV (about 0.5% of an ionisation energy), and in none a value changed by over 0.2 eV or only one search found the ion.", "check_in_a_second_code": "Psi4 1.11 repeated ωB97M-V's single points for 56 small molecules drawn at random, from its own first guess and with no search for the electronic state. Of 99 adiabatic ionisation energies and affinities, 88 agree within 0.02 eV (about 0.2% of an ionisation energy, or 1% of an affinity), and 9 differ by over 0.1 eV. In 8 of those Psi4's total energies are the higher, as they would be if it stopped in a higher state. The median difference is 0.3 meV. ", "doubts": ["Some of these results are doubtful; see the notes after them."], "ionisation": {"vertical_ionisation_energy": {"eV": {"ωB97M-V": 6.75, "PBE0-D3(BJ)": 6.87, "r²SCAN-D4": 6.87, "B2GP-PLYP-D3(BJ)": 6.81, "CCSD(T)": 6.91}, "agreement": "They agree on its sign, and span 0.16 eV (2% of ωB97M-V's).", "of_which_eV": {"spin–orbit": 0.0}}, "adiabatic_ionisation_energy": {"eV": {"ωB97M-V": 6.58, "PBE0-D3(BJ)": 6.66, "r²SCAN-D4": 6.65, "B2GP-PLYP-D3(BJ)": 6.61, "CCSD(T)": 6.64}, "agreement": "They agree on its sign, and span 0.08 eV (1% of ωB97M-V's).", "of_which_eV": {"zero-point": 0.01, "spin–orbit": 0.0}}, "the_ion's_relaxation_from_the_neutral's_structure_in_ωB97M-V_eV": -0.18, "the_orbital_that_is_emptied_in_ωB97M-V": {"percent_on": {"Zr 4d": 90, "beyond the free atoms' filled and partly filled shells": 7}, "rms_radius_Å": 1.4, "without_that_electron_it_is_a": "doublet"}}, "attachment": {"vertical_electron_affinity": {"eV": {"ωB97M-V": 0.81, "PBE0-D3(BJ)": 0.69, "r²SCAN-D4": 0.68, "B2GP-PLYP-D3(BJ)": 0.72, "CCSD(T)": 0.96}, "agreement": "They agree on its sign, and span 0.28 eV (35% of ωB97M-V's).", "of_which_eV": {"spin–orbit": 0.01}}, "adiabatic_electron_affinity": {"eV": {"ωB97M-V": 0.89, "PBE0-D3(BJ)": 0.73, "r²SCAN-D4": 0.73, "B2GP-PLYP-D3(BJ)": 0.8, "CCSD(T)": 1.03}, "agreement": "They agree on its sign, and span 0.30 eV (34% of ωB97M-V's).", "of_which_eV": {"zero-point": 0.03, "spin–orbit": 0.01}}, "anion's_vertical_detachment_energy": {"eV": {"ωB97M-V": 0.9, "PBE0-D3(BJ)": 0.76, "r²SCAN-D4": 0.76, "B2GP-PLYP-D3(BJ)": 0.81, "CCSD(T)": 1.03}, "agreement": "They agree on its sign, and span 0.27 eV (30% of ωB97M-V's).", "of_which_eV": {"spin–orbit": 0.01}}, "the_ion's_relaxation_from_the_neutral's_structure_in_ωB97M-V_eV": -0.04, "the_extra_electron's_orbital_in_the_relaxed_anion_in_ωB97M-V": {"percent_on": {"Zr 5s": 65, "Zr 4d": 22, "beyond the free atoms' filled and partly filled shells": 11}, "rms_radius_Å": 2.6, "without_that_electron_it_is_a": "triplet"}}, "breaking": {"a_threshold_is": "The least energy that an electron has to bring, for two parts at rest in their lowest forms. An ion can appear later than that, since no barrier or rate of breaking is calculated, and attachment happens only at the molecule's resonances, which aren't calculated either. A negative threshold means that the step gives out energy. To break a bond into neutrals or an ion pair, an electron usually has to excite the molecule first, which can take several eV more than the energy given. Only the breaks that are listed were calculated, and another, such as one within a ligand or the loss of H2 or HX, may need less.", "breaks": [{"parts": [{"species": "ZrF", "name": "zirconium monofluoride", "spins": {"ZrF": "doublet", "ZrF⁺": "triplet", "ZrF⁻": "triplet"}, "in_ωB97M-V_eV": {"adiabatic ionisation energy": 6.77, "adiabatic electron affinity": 0.78}}, {"species": "CH3", "name": "methyl radical", "spins": {"CH3": "doublet", "CH3⁺": "singlet", "CH3⁻": "singlet"}, "in_ωB97M-V_eV": {"adiabatic ionisation energy": 9.74, "adiabatic electron affinity": 0.05}}], "thresholds": [{"bond dissociation energy at 0 K": "ZrMeF → ZrF + CH3", "eV": {"ωB97M-V": 2.89, "PBE0-D3(BJ)": 3.17, "r²SCAN-D4": 2.97, "B2GP-PLYP-D3(BJ)": 2.92, "CCSD(T)": 2.75}, "agreement": "They agree on its sign, and span 0.42 eV (15% of ωB97M-V's).", "of_which_eV": {"zero-point": -0.1, "spin–orbit": -0.04}}, {"dissociative ionisation": "e⁻ + ZrMeF → ZrF⁺ + CH3 + 2 e⁻", "eV": {"ωB97M-V": 9.66, "PBE0-D3(BJ)": 9.73, "r²SCAN-D4": 9.62, "B2GP-PLYP-D3(BJ)": 9.62, "CCSD(T)": 9.65}, "agreement": "They agree on its sign, and span 0.11 eV (1% of ωB97M-V's).", "of_which_eV": {"zero-point": -0.09, "spin–orbit": -0.01}, "dissociation_energy_of_ZrMeF⁺_into_these_in_ωB97M-V_eV": 3.08}, {"dissociative ionisation": "e⁻ + ZrMeF → ZrF + CH3⁺ + 2 e⁻", "eV": {"ωB97M-V": 12.63, "PBE0-D3(BJ)": 13.16, "r²SCAN-D4": 13.12, "B2GP-PLYP-D3(BJ)": 12.69, "CCSD(T)": 12.56}, "agreement": "They agree on its sign, and span 0.60 eV (5% of ωB97M-V's).", "of_which_eV": {"zero-point": -0.05, "spin–orbit": -0.04}, "dissociation_energy_of_ZrMeF⁺_into_these_in_ωB97M-V_eV": 6.05}, {"dissociative attachment": "e⁻ + ZrMeF → ZrF⁻ + CH3", "eV": {"ωB97M-V": 2.11, "PBE0-D3(BJ)": 2.18, "r²SCAN-D4": 2.12, "B2GP-PLYP-D3(BJ)": 2.21, "CCSD(T)": 1.98}, "agreement": "They agree on its sign, and span 0.23 eV (11% of ωB97M-V's).", "of_which_eV": {"zero-point": -0.11, "spin–orbit": 0.0}, "dissociation_energy_of_ZrMeF⁻_into_these_in_ωB97M-V_eV": 3.0}, {"dissociative attachment": "e⁻ + ZrMeF → ZrF + CH3⁻", "eV": {"ωB97M-V": 2.84, "PBE0-D3(BJ)": 3.25, "r²SCAN-D4": 3.1, "B2GP-PLYP-D3(BJ)": 2.97, "CCSD(T)": 2.7}, "agreement": "They agree on its sign, and span 0.55 eV (19% of ωB97M-V's).", "of_which_eV": {"zero-point": -0.13, "spin–orbit": -0.04}, "dissociation_energy_of_ZrMeF⁻_into_these_in_ωB97M-V_eV": 3.73}, {"ion pair": "e⁻ + ZrMeF → ZrF⁺ + CH3⁻ + e⁻", "eV": {"ωB97M-V": 9.61, "PBE0-D3(BJ)": 9.8, "r²SCAN-D4": 9.75, "B2GP-PLYP-D3(BJ)": 9.67, "CCSD(T)": 9.6}, "agreement": "They agree on its sign, and span 0.20 eV (2% of ωB97M-V's).", "of_which_eV": {"zero-point": -0.12, "spin–orbit": -0.01}}]}, {"parts": [{"species": "ZrMe", "name": "methylzirconium", "spins": {"ZrMe": "doublet", "ZrMe⁺": "triplet", "ZrMe⁻": "triplet"}, "in_ωB97M-V_eV": {"adiabatic ionisation energy": 6.2, "adiabatic electron affinity": 0.62}}, {"species": "F", "name": "fluorine atom", "spins": {"F": "doublet", "F⁺": "triplet", "F⁻": "singlet"}, "in_ωB97M-V_eV": {"adiabatic ionisation energy": 17.43, "adiabatic electron affinity": 3.34}}], "thresholds": [{"bond dissociation energy at 0 K": "ZrMeF → ZrMe + F", "eV": {"ωB97M-V": 6.65, "PBE0-D3(BJ)": 6.7, "r²SCAN-D4": 6.81, "B2GP-PLYP-D3(BJ)": 6.73, "CCSD(T)": 6.62}, "agreement": "They agree on its sign, and span 0.19 eV (3% of ωB97M-V's).", "of_which_eV": {"zero-point": -0.06, "spin–orbit": -0.04}}, {"dissociative ionisation": "e⁻ + ZrMeF → ZrMe⁺ + F + 2 e⁻", "eV": {"ωB97M-V": 12.85, "PBE0-D3(BJ)": 12.79, "r²SCAN-D4": 12.95, "B2GP-PLYP-D3(BJ)": 12.81, "CCSD(T)": 12.9}, "agreement": "They agree on its sign, and span 0.16 eV (1% of ωB97M-V's).", "of_which_eV": {"zero-point": -0.06, "spin–orbit": -0.01}, "dissociation_energy_of_ZrMeF⁺_into_these_in_ωB97M-V_eV": 6.27}, {"dissociative ionisation": "e⁻ + ZrMeF → ZrMe + F⁺ + 2 e⁻", "eV": {"ωB97M-V": 24.08, "PBE0-D3(BJ)": 24.14, "r²SCAN-D4": 24.34, "B2GP-PLYP-D3(BJ)": 24.1, "CCSD(T)": 23.94}, "agreement": "They agree on its sign, and span 0.40 eV (2% of ωB97M-V's).", "of_which_eV": {"zero-point": -0.06, "spin–orbit": -0.04}, "dissociation_energy_of_ZrMeF⁺_into_these_in_ωB97M-V_eV": 17.5}, {"dissociative attachment": "e⁻ + ZrMeF → ZrMe⁻ + F", "eV": {"ωB97M-V": 6.03, "PBE0-D3(BJ)": 6.01, "r²SCAN-D4": 6.12, "B2GP-PLYP-D3(BJ)": 6.12, "CCSD(T)": 5.93}, "agreement": "They agree on its sign, and span 0.19 eV (3% of ωB97M-V's).", "of_which_eV": {"zero-point": -0.08, "spin–orbit": 0.0}, "dissociation_energy_of_ZrMeF⁻_into_these_in_ωB97M-V_eV": 6.92}, {"dissociative attachment": "e⁻ + ZrMeF → ZrMe + F⁻", "eV": {"ωB97M-V": 3.31, "PBE0-D3(BJ)": 3.48, "r²SCAN-D4": 3.53, "B2GP-PLYP-D3(BJ)": 3.37, "CCSD(T)": 3.28}, "agreement": "They agree on its sign, and span 0.25 eV (8% of ωB97M-V's).", "of_which_eV": {"zero-point": -0.06, "spin–orbit": -0.04}, "dissociation_energy_of_ZrMeF⁻_into_these_in_ωB97M-V_eV": 4.2}, {"ion pair": "e⁻ + ZrMeF → ZrMe⁺ + F⁻ + e⁻", "eV": {"ωB97M-V": 9.52, "PBE0-D3(BJ)": 9.57, "r²SCAN-D4": 9.67, "B2GP-PLYP-D3(BJ)": 9.46, "CCSD(T)": 9.56}, "agreement": "They agree on its sign, and span 0.21 eV (2% of ωB97M-V's).", "of_which_eV": {"zero-point": -0.06, "spin–orbit": -0.01}}]}], "notes": ["In ωB97M-V the lowest dissociative ionisation here is e⁻ + ZrMeF → ZrF⁺ + CH3 + 2 e⁻, at 9.66 eV. It's the lowest in the other methods too.", "In ωB97M-V the lowest dissociative attachment here is e⁻ + ZrMeF → ZrF⁻ + CH3, at 2.11 eV. It's the lowest in the other methods too."]}, "structures": [{"species": "ZrMeF", "spin": "triplet", "⟨S²⟩_in_ωB97M-V": 2.0, "spins_relaxed": ["singlet", "triplet"], "electronic_energies_of_other_low_spins_over_this_one_eV": {"singlet": {"ωB97M-V": 0.04, "PBE0-D3(BJ)": 0.12, "r²SCAN-D4": 0.09, "B2GP-PLYP-D3(BJ)": 0.08, "note": "This is a mixture of spins (⟨S²⟩ is 0.74 in ωB97M-V), so the pure singlet's gap may differ much."}}, "starts_relaxed": {"by the learned potential": 50, "by DFT": 10}, "in_ωB97X-D3(BJ)": {"parts": [{"part": "Zr", "count": 1, "Hirshfeld_charge_e": 0.52, "Hirshfeld_spin": 1.93}, {"part": "Me", "count": 1, "distances_Å": {"Zr–C": 2.214}, "Hirshfeld_charge_e": -0.23, "Hirshfeld_spin": 0.05}, {"part": "F", "count": 1, "distances_Å": {"Zr–F": 1.915}, "Hirshfeld_charge_e": -0.29, "Hirshfeld_spin": 0.02}], "angles_degrees": {"C–Zr–F": [123]}, "zero_point_energy_eV": 0.952, "harmonic_wavenumbers_cm⁻¹": "112 138 356 384 523 634 1183 1428 1430 2993 3055 3122", "atoms_Å": "Zr 0.000 0.000 0.000; C 1.937 0.105 -1.067; H 1.754 0.181 -2.150; H 2.592 0.934 -0.784; H 2.495 -0.830 -0.901; F -0.519 1.283 1.323"}}, {"species": "ZrMeF⁺", "spin": "doublet", "⟨S²⟩_in_ωB97M-V": 0.75, "spins_relaxed": ["doublet", "quartet"], "starts_relaxed": {"by the learned potential": 40, "by DFT": 8}, "in_ωB97X-D3(BJ)": {"parts": [{"part": "Zr", "count": 1, "Hirshfeld_charge_e": 1.21, "Hirshfeld_spin": 0.96}, {"part": "Me", "count": 1, "distances_Å": {"Zr–C": 2.129}, "Hirshfeld_charge_e": -0.02, "Hirshfeld_spin": 0.03}, {"part": "F", "count": 1, "distances_Å": {"Zr–F": 1.844}, "Hirshfeld_charge_e": -0.19, "Hirshfeld_spin": 0.01}], "angles_degrees": {"C–Zr–F": [107]}, "zero_point_energy_eV": 0.964, "harmonic_wavenumbers_cm⁻¹": "81 146 361 437 561 736 1208 1391 1393 3018 3099 3118", "atoms_Å": "Zr 0.000 0.000 0.000; C 2.020 -0.140 -0.658; H 2.129 -0.404 -1.716; H 2.521 0.821 -0.479; H 2.529 -0.901 -0.050; F 0.060 0.431 1.792"}}, {"species": "ZrMeF⁻", "spin": "doublet", "⟨S²⟩_in_ωB97M-V": 0.76, "spins_relaxed": ["doublet", "quartet"], "electronic_energies_of_other_low_spins_over_this_one_eV": {"quartet": {"ωB97M-V": 0.45, "PBE0-D3(BJ)": 0.23, "r²SCAN-D4": 0.22, "B2GP-PLYP-D3(BJ)": 0.44}}, "starts_relaxed": {"by the learned potential": 40, "by DFT": 12}, "in_ωB97X-D3(BJ)": {"parts": [{"part": "Zr", "count": 1, "Hirshfeld_charge_e": -0.24, "Hirshfeld_spin": 0.98}, {"part": "Me", "count": 1, "distances_Å": {"Zr–C": 2.25}, "Hirshfeld_charge_e": -0.4, "Hirshfeld_spin": 0.01}, {"part": "F", "count": 1, "distances_Å": {"Zr–F": 1.96}, "Hirshfeld_charge_e": -0.35, "Hirshfeld_spin": 0.01}], "angles_degrees": {"C–Zr–F": [132]}, "zero_point_energy_eV": 0.921, "harmonic_wavenumbers_cm⁻¹": "89 117 291 294 493 565 1117 1426 1428 2940 3001 3098", "atoms_Å": "Zr 0.000 0.000 0.000; C 1.792 -0.039 -1.360; H 1.401 -0.278 -2.367; H 2.463 0.823 -1.449; H 2.389 -0.910 -1.033; F -0.705 1.388 1.190"}}], "notes_on_the_results": {"doubts": ["The singlet of ZrMeF lies too close to its triplet to be sure of its spin.", "In the reference determinant of B2GP-PLYP-D3(BJ), ZrMeF⁻ is a mixture of spins (⟨S²⟩ is 1.04, against 0.75 for a pure doublet), which makes B2GP-PLYP-D3(BJ) less sure.", "The methods disagree on the spin of ZrF: the quartet is lower in PBE0-D3(BJ) and r²SCAN-D4, by up to 0.18 eV. The relaxed ZrF is taken as the doublet in every method.", "In the reference determinant of B2GP-PLYP-D3(BJ), ZrF is a mixture of spins (⟨S²⟩ is 0.92, against 0.75 for a pure doublet), which makes B2GP-PLYP-D3(BJ) less sure.", "In the reference determinant of B2GP-PLYP-D3(BJ), ZrF⁻ is a mixture of spins (⟨S²⟩ is 2.21, against 2.00 for a pure triplet), which makes B2GP-PLYP-D3(BJ) less sure.", "The methods disagree on the spin of ZrMe: the quartet is lower in PBE0-D3(BJ) and r²SCAN-D4, by up to 0.15 eV. The relaxed ZrMe is taken as the doublet in every method.", "In the reference determinant of CCSD(T), ZrMe is a mixture of spins (⟨S²⟩ is 1.03, against 0.75 for a pure doublet), which makes CCSD(T) and B2GP-PLYP-D3(BJ) less sure.", "In the reference determinant of B2GP-PLYP-D3(BJ), ZrMe⁻ is a mixture of spins (⟨S²⟩ is 2.21, against 2.00 for a pure triplet), which makes B2GP-PLYP-D3(BJ) less sure.", "In the reference determinant of B2GP-PLYP-D3(BJ), ZrMeF⁻ at the neutral's structure is a mixture of spins (⟨S²⟩ is 1.06, against 0.75 for a pure doublet), which makes B2GP-PLYP-D3(BJ) less sure."]}, "run_times": ["search over shapes, conformers and spins, with the learned potential OrbMol-v2 (6 atoms): 24 s on 4 vCPUs (AMD EPYC).", "ωB97X-D3(BJ) relaxations of a neutral species, with its vibrations, and its single points in four functionals and with spin–orbit coupling, and its ions at that structure, its Hartree–Fock orbitals and its dipole in small fields, in PySCF, 5 runs (1 to 6 atoms): 14 to 1,134 s each on 4 vCPUs (AMD EPYC, Intel Xeon).", "CCSD(T) in a quadruple-zeta basis, in PySCF, 3 runs (6 atoms): 222 to 662 s each on 8 vCPUs (AMD EPYC).", "search over the ions' shapes, conformers and spins, with the learned potential OrbMol-v2, 3 runs (4 to 6 atoms): 21 to 33 s each on 4 vCPUs (AMD EPYC, Intel Xeon).", "ωB97X-D3(BJ) relaxations of a cation, with its vibrations, and its single points in four functionals and with spin–orbit coupling, in PySCF, 5 runs (1 to 6 atoms): 10 to 264 s each on 4 vCPUs (AMD EPYC, Intel Xeon).", "ωB97X-D3(BJ) relaxations of an anion, with its vibrations, and its single points in four functionals and with spin–orbit coupling, in PySCF, 5 runs (1 to 6 atoms): 13 to 583 s each on 4 vCPUs (AMD EPYC, Intel Xeon).", "CCSD(T) in a quadruple-zeta basis, in PySCF, 12 runs (1 to 5 atoms): 7 to 247 s each on 4 vCPUs (AMD EPYC, Intel Xeon)."]}